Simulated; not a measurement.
{"film": "amorphous Ga–Zn oxide (Ga:Zn = 1:5)", "defect": "an oxygen vacancy", "method": "Plane-wave PAW DFT in VASP 6.6.1, with the potentials In_d, Ga_d_GW, Zn, O and H, at 450 eV, in a periodic amorphous cell of about 72 metal atoms, made self-consistent at the one k-point (¼, ¼, ¼). Each run begins with a rough one in PBEsol, which in a charged cell gives a BRMIX warning, as it starts from neutral atoms. Every run is a single point at a structure that r²SCAN relaxed in our DFT code, in a cell that a learned potential had quenched. A defect's structure is a minimum from a search about one site. It needn't be the lowest there, nor its charge the stable one. The cell has one defect for about 100 O, and a uniform background cancels any charge. Its O are matched to the perfect film's by the least movement, which also names any vacant site, and a distance from the defect is from the nearest of that site and its H. r²SCAN and LAK are meta-GGAs, and HSE06 is a screened hybrid. A shift is a core electron's binding energy, as XPS sees it, less its element's mean in the perfect cell. An initial-state shift has no hole, and is that of the depth of r²SCAN's 1s level, for the metals too. A shift with the hole comes from the cost in total energy of taking an electron from one atom's O 1s, In 3d, Ga 2p or Zn 2p shell and out of the cell, while the valence electrons relax, without spin, and the atoms and the other core electrons are held. That cost less the 1s level's depth is set against its mean over eight O, or two atoms of that metal, drawn at random from the perfect cell, and the difference is added to the initial-state shift. A defect's cell is aligned with the perfect one on the levels of the half of the atoms that lie furthest from the defect. The atoms described are any hydroxyl's O, the nearest metal to any H on metal and, where electrons are trapped, the nearby metal or pair of metals whose spheres gain most s electrons in r²SCAN. Beside an H, those must also match the metals that hold the electrons in our DFT code. If that leaves no O or no metal, the most changed one is added, which is that within 4 Å whose 1s level the defect moves most, up or down. In, Ga and Zn count as bonded to O within 2.65, 2.35 and 2.5 Å, and to H within 2.45, 2.2 and 2.25, and H to O within 1.3.", "film's_making": "The film is modelled by 7 cubic, periodic and stoichiometric cells of 150 atoms, with no surface and no hydrogen of their own. A learned potential cooled each from a melt, at 30 K/ps from 1,900 to 700 K, at no pressure. Most compositions were cooled more slowly, but those like this one then tend to crystallise. 1 more of this film's cells was dropped for beginning to crystallise. r²SCAN relaxed the cells to zero pressure, though a cube keeps a shear stress of about 1 GPa, and aged them: it put a vacancy (neutral, and +2) or a proton at each O, or a hydride beside each metal atom, relaxed, undid that and relaxed again, and kept any form that was over 0.04 eV lower with no O–O or metal–metal bond. A wider search can still find lower ones. A sputtered or ALD film isn't made so, and its structure may differ.", "known_errors": "An initial-state shift can have the wrong sign beside a defect: in our first 450 or so defects, r²SCAN's hole added 0.4 to 1.0 eV at a hydroxyl, and took 0.3 to 1.0 eV from a metal with trapped electrons, 0.2 ± 0.1 from a hydride's metal and 0.1 ± 0.2 from an O beside a vacancy. Beside a charged defect that was alone, with no free carriers, the shifts would be roughly 0.2 eV higher for each positive charge and lower for each negative one, which can be 100% of them, and that isn't added. The few drawn atoms leave the zero of the shifts with a hole unsure by about 0.04 eV, or 8% of a shift of 0.5 eV. In five defects' cells, a cutoff of 600 eV or four k-points moved r²SCAN's shifts by at most 0.01 eV, or 2% of their mean size. Between gases, such shifts were within about 5% of those of PySCF with all electrons, though each metal had only two or three gases. No larger cell was tried, and no second code has repeated a film.", "lab_check": "Against hydroxyls' measured O 1s shifts in eight crystalline hydroxides and oxyhydroxides, r²SCAN's were 14% (0.16 eV) off on average, mostly too small, which passes our bar of 25%. LAK's and HSE06's were 12% off. In amorphous InGaZnO₄, ZnGa₂O₄ and ZnAl₂O₄, seven separations of O 1s from a metal's line, less the same in that metal's own oxide, were 92% (0.23 eV) off in r²SCAN, which misses that bar, though the sources themselves scatter by 0.1 to 0.3 eV. The shifts of metal–metal bonds in GaSe and InSe had the right sign and were 33% too small, but are too few for a test. No shift at a vacancy or a hydride was checked.", "series": "XPS shifts: oxygen vacancies in amorphous Ga–Zn oxide (Ga:Zn = 1:5)", "cell": {"name": "cell 1, site 130", "atoms_with_no_defect": "Ga12 Zn60 O78", "side_Å": 12.43, "film's_density_g/cm³": 5.27}, "charge": "+2", "metals_about_the_vacant_site_in_the_perfect_film": "GaZn3", "atoms_within_4_Å_of_the_defect_or_described_below,_by_their_numbers_in_this_cell,_xyz_in_Å": "the vacant site: 0.00 0.00 0.00; Zn 41: 0.20 2.10 0.11; O 91: 1.21 1.23 -1.35; Zn 31: 1.29 -0.72 -1.66; Zn 17: -0.37 -1.45 1.74; Ga 7: -2.32 0.59 -0.10; O 87: -1.99 -0.75 1.13; O 123: -1.64 2.23 0.41; O 101: -2.24 -0.28 -1.72; O 72: 0.70 -2.49 -1.38; O 135: 0.88 -0.58 2.91; O 136: 1.61 2.40 1.34; Zn 70: 1.34 1.35 2.90; O 116: 3.21 -0.99 -1.02; O 137: 0.63 -0.37 -3.46; Zn 63: -1.23 -0.30 -3.36; O 78: -0.43 -3.36 1.28; Zn 71: 3.34 0.98 -1.25; Ga 3: 0.72 2.65 -2.53; Ga 9: -0.17 -3.77 -0.48", "about_this_form": ["The film doesn't go back once this defect is undone, so its changes include a lasting rearrangement."], "atoms": [{"line": "O 1s of atom 87", "is": "the most changed O within 4 Å", "neighbours_(and_how_many_O_each_metal_has)": "Ga at 1.84 Å (4 O), Zn at 1.87 Å (3 O), Zn at 1.94 Å (4 O)", "from_the_defect_Å": 2.41, "in_the_perfect_film": "Ga at 1.87 Å (5 O), Zn at 1.91 Å (4 O), Zn at 1.96 Å (4 O)", "moved_from_there_Å": 0.33, "initial-state_shift_in_r²SCAN_eV": 0.39, "of_which_the_change_from_the_perfect_film_eV": 0.81, "shift_with_the_hole_eV": {"r²SCAN": 0.41, "LAK": 0.44, "HSE06": 0.42}}, {"line": "Zn 2p of atom 17", "is": "the most changed metal within 4 Å", "neighbours": "O at 1.87, 1.91 and 1.97 Å; nearest metal Ga at 2.88 Å", "from_the_defect_Å": 2.3, "in_the_perfect_film": "O at 1.96, 2.00, 2.00 and 2.00 Å; nearest metal Ga at 2.91 Å", "moved_from_there_Å": 0.3, "initial-state_shift_in_r²SCAN_eV": 1.08, "of_which_the_change_from_the_perfect_film_eV": 1.24, "shift_with_the_hole_eV": {"r²SCAN": 1.13, "LAK": 1.14, "HSE06": 1.2}}], "other_atoms_within_4_Å": {"columns": "the atom (and its neighbours), its distance from the defect in Å, its initial-state shift in r²SCAN, and the change in that from the perfect film, in eV", "rows": ["Zn 41 (4 O) 2.12 0.63 0.60", "O 91 (GaZn3, was Ga2Zn2) 2.19 0.44 -0.32", "Zn 31 (4 O) 2.22 -0.02 0.57", "Ga 7 (4 O, was 5 O) 2.40 0.32 0.44", "O 123 (GaZn3) 2.80 0.87 0.61", "O 101 (GaZn3) 2.84 0.06 0.30", "O 72 (GaZn2) 2.93 -0.21 0.65", "O 135 (Zn4) 3.09 0.67 0.34", "O 136 (GaZn2) 3.19 -0.19 0.02", "Zn 70 (4 O) 3.47 -0.05 -0.06", "O 116 (Zn4) 3.51 -0.17 -0.13", "O 137 (GaZn2) 3.53 -0.39 0.10", "Zn 63 (4 O) 3.59 -0.11 0.19", "O 78 (Ga2Zn) 3.62 0.52 0.52", "Zn 71 (4 O) 3.69 0.53 -0.27", "Ga 3 (4 O) 3.74 0.38 0.05", "Ga 9 (4 O) 3.81 0.30 0.82"]}, "initial-state_shifts_in_r²SCAN_of_the_cell's_77_O": {"mean_change_from_the_perfect_film_of_the_10_within_4_Å_eV": 0.29, "greatest_eV": {"here": 1.15, "at_the_same_sites_in_the_perfect_film": 1.13}, "number_over_+0.8_eV": {"here": 3, "at_the_same_sites_in_the_perfect_film": 1}}, "rough_addition_to_the_shifts_beside_the_defect_if_it_were_alone,_with_no_background_or_free_carriers,_as_a_point_charge_in_the_film's_calculated_static_permittivity_eV": 0.48, "mean_seconds_for_one_hole_on_16_vCPUs,_with_the_last_two_starting_from_r²SCAN's_orbitals": {"the start in PBEsol": 187, "r²SCAN": 250, "LAK": 272, "HSE06": 2113}, "run_times": ["r²SCAN ground state, with core levels and field gradients, in VASP, 2 runs (149 to 150 atoms): 291 to 390 s each on 16 vCPUs (Intel Xeon).", "single points with a core hole in r²SCAN, then LAK, then HSE06, in VASP, 2 runs (149 atoms): 2,655 to 2,994 s each on 16 vCPUs (Intel Xeon).", "LAK ground state, with core levels and field gradients, in VASP (149 atoms): 429 s on 16 vCPUs (Intel Xeon).", "HSE06 ground state, with core levels and field gradients, in VASP (149 atoms): 2,257 s on 16 vCPUs (AMD EPYC)."]}